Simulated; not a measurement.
{"formula": "ZnSn2O5", "space_group": "Cmcm", "property": "infrared spectrum", "method": {"name": "r²SCAN, from the harmonic vibrations at Γ and the Born charges", "program": "dft", "known_error": "In our tests of r²SCAN on 200 measured infrared and Raman lines of 41 crystals, half of the frequencies were within 1.6% and nine in ten within 7%, soft ones worst, but no intensity was compared with a measurement."}, "notes": ["By symmetry, the optical modes are 8Ag + 5B1g + 3B2g + 8B3g, seen in Raman spectra alone; 7B1u + 7B2u + 4B3u, seen in infrared spectra alone; and 3Au, seen in neither.", "Only a few kinds of bond are examined in naming a mode's motion, so it may also stretch others.", "The lines are at their harmonic, transverse frequencies. Stability away from Γ wasn't calculated. Intensities are areas, averaged over directions and for a mole of the formula as it's written. A relative one has the largest as 100, and is null where symmetry forbids the line. Brackets give the direction of the field that is absorbed. Only the main shares of the kinetic energy are given.", "The values leave out spin–orbit coupling.", "The remaining notes are on the crystal's structure and ground state.", "The gap of an oxide of Zn, Cd, In or tetravalent Sn in r²SCAN is often half the real one."], "caution": "Some of these results are doubtful; see the notes after them.", "structure": {"cell": {"a": 3.937, "b": 10.326, "c": 10.28}, "sites": [["Zn", "4c", 0, 0.1823, 0.25], ["Sn", "8f", 0, 0.1368, 0.567], ["O", "4c", 0, 0.7752, 0.25], ["O", "8f", 0, 0.0513, 0.1135], ["O", "8f", 0, 0.3076, 0.06]], "relaxed_in": "r²SCAN", "starting_structure": "a calculated one from the Alexandria database"}, "values": {"infrared_active_lines": 18, "strongest_line_cm-1": 385, "its_intensity_km_per_mol": 1085, "total_intensity_km_per_mol": 5313, "highest_polar_longitudinal_frequency_cm-1": 748, "lines": [{"frequency_cm-1": 66, "symmetry": "B1u (∥ c)", "relative_intensity": 4, "raman_active": false, "kinetic_energy": "Sn 69%, O 25%"}, {"frequency_cm-1": 80, "symmetry": "B1g", "relative_intensity": null, "raman_active": true, "kinetic_energy": "Zn 95%"}, {"frequency_cm-1": 86, "symmetry": "Au", "relative_intensity": null, "raman_active": false, "kinetic_energy": "Sn 79%, O 21%"}, {"frequency_cm-1": 95, "symmetry": "B3u (∥ a)", "relative_intensity": 7, "raman_active": false, "kinetic_energy": "Zn 83%"}, {"frequency_cm-1": 122, "symmetry": "B2g", "relative_intensity": null, "raman_active": true, "kinetic_energy": "O 88%"}, {"frequency_cm-1": 141, "symmetry": "Ag", "relative_intensity": null, "raman_active": true, "kinetic_energy": "Zn 74%, Sn 20%"}, {"frequency_cm-1": 144, "symmetry": "B3g", "relative_intensity": null, "raman_active": true, "kinetic_energy": "Sn 82%"}, {"frequency_cm-1": 147, "symmetry": "B1g", "relative_intensity": null, "raman_active": true, "kinetic_energy": "Sn 49%, O 49%"}, {"frequency_cm-1": 154, "symmetry": "B2u (∥ b)", "relative_intensity": 2, "raman_active": false, "kinetic_energy": "Sn 65%, O 23%"}, {"frequency_cm-1": 167, "symmetry": "B2g", "relative_intensity": null, "raman_active": true, "kinetic_energy": "Sn 85%"}, {"frequency_cm-1": 167, "symmetry": "B1g", "relative_intensity": null, "raman_active": true, "kinetic_energy": "O 57%, Sn 39%"}, {"frequency_cm-1": 200, "symmetry": "B1u (∥ c)", "relative_intensity": 30, "raman_active": false, "kinetic_energy": "Zn 46%, O 41%"}, {"frequency_cm-1": 202, "symmetry": "Ag", "relative_intensity": null, "raman_active": true, "kinetic_energy": "Sn 95%"}, {"frequency_cm-1": 213, "symmetry": "B3g", "relative_intensity": null, "raman_active": true, "kinetic_energy": "Zn 81%"}, {"frequency_cm-1": 215, "symmetry": "Au", "relative_intensity": null, "raman_active": false, "kinetic_energy": "O 87%"}, {"frequency_cm-1": 218, "symmetry": "B2u (∥ b)", "relative_intensity": 0, "raman_active": false, "kinetic_energy": "Zn 69%, Sn 29%"}, {"frequency_cm-1": 230, "symmetry": "B3u (∥ a)", "relative_intensity": 27, "raman_active": false, "kinetic_energy": "O 88%"}, {"frequency_cm-1": 248, "symmetry": "B3g", "relative_intensity": null, "raman_active": true, "kinetic_energy": "Sn 52%, O 46%"}, {"frequency_cm-1": 260, "symmetry": "Ag", "relative_intensity": null, "raman_active": true, "kinetic_energy": "O 59%, Sn 29%"}, {"frequency_cm-1": 283, "symmetry": "B1u (∥ c)", "relative_intensity": 24, "raman_active": false, "kinetic_energy": "O 45%, Zn 28%, Sn 27%"}, {"frequency_cm-1": 294, "symmetry": "B3g", "relative_intensity": null, "raman_active": true, "kinetic_energy": "O 55%, Sn 42%"}, {"frequency_cm-1": 320, "symmetry": "Ag", "relative_intensity": null, "raman_active": true, "kinetic_energy": "O 58%, Sn 28%"}, {"frequency_cm-1": 324, "symmetry": "B3u (∥ a)", "relative_intensity": 44, "raman_active": false, "kinetic_energy": "O 94%", "motion": "stretches Zn–O"}, {"frequency_cm-1": 327, "symmetry": "B1g", "relative_intensity": null, "raman_active": true, "kinetic_energy": "O 96%", "motion": "stretches Zn–O"}, {"frequency_cm-1": 338, "symmetry": "B2u (∥ b)", "relative_intensity": 10, "raman_active": false, "kinetic_energy": "O 98%"}, {"frequency_cm-1": 361, "symmetry": "B1u (∥ c)", "relative_intensity": 0, "raman_active": false, "kinetic_energy": "O 84%, Sn 15%", "motion": "stretches Sn–O"}, {"frequency_cm-1": 366, "symmetry": "Ag", "relative_intensity": null, "raman_active": true, "kinetic_energy": "O 78%, Sn 21%"}, {"frequency_cm-1": 379, "symmetry": "B2u (∥ b)", "relative_intensity": 7, "raman_active": false, "kinetic_energy": "O 86%"}, {"frequency_cm-1": 385, "symmetry": "B2u (∥ b)", "relative_intensity": 100, "raman_active": false, "kinetic_energy": "O 85%", "motion": "stretches Sn–O"}, {"frequency_cm-1": 435, "symmetry": "B3g", "relative_intensity": null, "raman_active": true, "kinetic_energy": "O 96%", "motion": "stretches Sn–O"}, {"frequency_cm-1": 445, "symmetry": "Ag", "relative_intensity": null, "raman_active": true, "kinetic_energy": "O 97%", "motion": "stretches Sn–O"}, {"frequency_cm-1": 497, "symmetry": "B1u (∥ c)", "relative_intensity": 86, "raman_active": false, "kinetic_energy": "O 89%", "motion": "stretches Sn–O"}, {"frequency_cm-1": 548, "symmetry": "B3g", "relative_intensity": null, "raman_active": true, "kinetic_energy": "O 97%", "motion": "stretches Sn–O"}, {"frequency_cm-1": 577, "symmetry": "Ag", "relative_intensity": null, "raman_active": true, "kinetic_energy": "O 98%", "motion": "stretches Sn–O"}, {"frequency_cm-1": 582, "symmetry": "B1u (∥ c)", "relative_intensity": 13, "raman_active": false, "kinetic_energy": "O 99%", "motion": "stretches Sn–O"}, {"frequency_cm-1": 607, "symmetry": "Au", "relative_intensity": null, "raman_active": false, "kinetic_energy": "O 92%", "motion": "stretches Sn–O"}, {"frequency_cm-1": 612, "symmetry": "B3u (∥ a)", "relative_intensity": 88, "raman_active": false, "kinetic_energy": "O 93%", "motion": "stretches Sn–O"}, {"frequency_cm-1": 621, "symmetry": "B2u (∥ b)", "relative_intensity": 8, "raman_active": false, "kinetic_energy": "O 91%", "motion": "stretches Sn–O"}, {"frequency_cm-1": 626, "symmetry": "B3g", "relative_intensity": null, "raman_active": true, "kinetic_energy": "O 95%", "motion": "stretches Sn–O"}, {"frequency_cm-1": 650, "symmetry": "B1u (∥ c)", "relative_intensity": 4, "raman_active": false, "kinetic_energy": "O 96%", "motion": "stretches Sn–O"}, {"frequency_cm-1": 689, "symmetry": "B2u (∥ b)", "relative_intensity": 35, "raman_active": false, "kinetic_energy": "O 94%", "motion": "stretches Sn–O and Zn–O"}, {"frequency_cm-1": 726, "symmetry": "B2g", "relative_intensity": null, "raman_active": true, "kinetic_energy": "O 97%", "motion": "stretches Sn–O"}, {"frequency_cm-1": 727, "symmetry": "B1g", "relative_intensity": null, "raman_active": true, "kinetic_energy": "O 97%", "motion": "stretches Sn–O"}, {"frequency_cm-1": 731, "symmetry": "B3g", "relative_intensity": null, "raman_active": true, "kinetic_energy": "O 96%", "motion": "stretches Zn–O and Sn–O"}, {"frequency_cm-1": 751, "symmetry": "Ag", "relative_intensity": null, "raman_active": true, "kinetic_energy": "O 97%", "motion": "stretches Zn–O and Sn–O"}]}, "ground_state": {"method": "r²SCAN", "program": "dft", "energy_above_hull_meV_per_atom": 85, "magnetic_order": "none"}, "notes_on_the_results": {"notes": ["The second strongest line, at 612 cm⁻¹, is 88% as strong as the strongest, so a small error could make them change places.", "The Born charges, as means over directions and each element's atoms, are 2.34 for Zn, 4.04 for Sn and −2.08 for O. A line's dipole needn't follow from the mean Born charges, since their principal values run from −2.92 to −1.13 for O."]}, "run_times": {"this_property": ["r²SCAN DFPT Γ-point phonons, permittivity and Born charges with their ground state (16 atoms, 80 k-points, further k-points of its own for the field's response): 6.0 min on 4 vCPUs (Intel Xeon Platinum 8488C)."]}}